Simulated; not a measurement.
{"series": "On fluorides and fluorinated surfaces, a metal atom takes 2 NH₂ in exchange for the surface's halide", "what_changes": "the surface", "about": "These values are gathered from the members' own records, and the series may have further members that aren't given here. A pair of members is compared in the methods that have both. The methods disagree on it if two put it in opposite orders, each by more than any stated margin, and it's otherwise too close to tell if one is within that margin. Signs are counted likewise. A percentage is null where the mean size is within the margin. Agreement between methods doesn't show that they're right.", "quantities": [{"quantity": "the energy to take up the last ligand from its acid, in eV", "methods_and_checks": ["A model of a step in thermal atomic layer etching. Materials and reagents are varied systematically, so this pair needn't be a known or workable etch. Each value is the energy of its equation's right side less the left, so a large positive one is a very unfavourable step. What isn't in square brackets is a gas. Each gas is the one written molecule, though some would condense or form dimers, as those of Al and Ga do strongly. Plane-wave PAW DFT, with no zero-point terms. Learned potentials proposed the structures, r²SCAN+rVV10 converged them, and any other method is a single point on those. RPBE has no dispersion term, so can put a state that dispersion binds, as it does a large adsorbed molecule, far too high. This sort missed our check against the temperatures at which chlorosilanes and TiCl₄ begin to etch fluoride powders, which tests only an order. Over 17 cases, the energy of an atom's whole removal from one flat face in r²SCAN+rVV10 put 28 of 38 like pairs (74%) in the measured order, where the mark was 75% and chance gives 50%. Those cases rest on seven slabs, and no other ligand or sort of surface was tested. With two or more ligands on the atom, one search alone can miss a far lower form. "], "members": [{"member": "GaF₃(01-12) at its fivefold site", "note": "[Ga with 1 NH₂] + NH₃ → [Ga with 2 NH₂] + HF. With 2 NH₂, 1 of the surface's own F has gone to a new site, and that state's energy includes this, on which the methods can differ much. By a learned potential, the surface with 2 NH₂ on its Ga atom and 2 F fewer is metastable by about 0.3 eV.", "r²SCAN+rVV10": 0.2, "HSE06-D3(BJ)": 0.1, "rev-vdW-DF2": 0.07, "RPBE": 0.3, "ωB97M-V": 0.14}, {"member": "HfF₄(100)", "note": "[Hf with 1 NH₂] + NH₃ → [Hf with 2 NH₂] + HF.", "r²SCAN+rVV10": 0.83, "HSE06-D3(BJ)": 0.72, "rev-vdW-DF2": 0.79, "RPBE": 0.91, "ωB97M-V": 0.79}, {"member": "LaF₃(0001)", "note": "[La with 1 NH₂] + NH₃ → [La with 2 NH₂] + HF.", "r²SCAN+rVV10": 1.69, "HSE06-D3(BJ)": 1.56, "rev-vdW-DF2": 1.63, "RPBE": 1.77, "ωB97M-V": 1.66}, {"member": "MgF₂(110)", "note": "[Mg with 1 NH₂] + NH₃ → [Mg with 2 NH₂] + HF. By a learned potential, the surface with 1 NH₂ on its Mg atom and 1 F fewer is metastable by about 0.3 eV.", "r²SCAN+rVV10": 1.83, "HSE06-D3(BJ)": 1.72, "rev-vdW-DF2": 1.81, "RPBE": 2.0, "ωB97M-V": 1.78}, {"member": "ScF₃(100) at its fivefold site", "note": "[Sc with 1 NH₂] + NH₃ → [Sc with 2 NH₂] + HF. Its own record lists a doubt.", "r²SCAN+rVV10": 1.25, "HSE06-D3(BJ)": 1.17, "rev-vdW-DF2": 1.22, "RPBE": 1.36, "ωB97M-V": 1.22}, {"member": "SnF₄(001)", "note": "[Sn with 1 NH₂] + NH₃ → [Sn with 2 NH₂] + HF.", "r²SCAN+rVV10": 0.14, "HSE06-D3(BJ)": -0.09, "rev-vdW-DF2": -0.2, "RPBE": -0.23, "ωB97M-V": 0.09}, {"member": "SrF₂(111)", "note": "[Sr with 1 NH₂] + NH₃ → [Sr with 2 NH₂] + HF.", "r²SCAN+rVV10": 2.02, "HSE06-D3(BJ)": 1.91, "rev-vdW-DF2": 1.96, "RPBE": 2.04, "ωB97M-V": 1.97}, {"member": "fluorinated bixbyite In₂O₃(111), with 3.4 F per nm²", "note": "[In with 1 NH₂] + NH₃ → [In with 2 NH₂] + HF.", "r²SCAN+rVV10": 0.84, "HSE06-D3(BJ)": 0.66, "rev-vdW-DF2": 0.73, "RPBE": 0.86, "ωB97M-V": 0.78}, {"member": "fluorinated monoclinic HfO₂(-111), with 18.3 F per nm²", "note": "[Hf with 1 NH₂] + NH₃ → [Hf with 2 NH₂] + HF. It starts from a rebuilt surface, 1.19 eV below the prepared one in r²SCAN+rVV10, in which the Hf atom has already come out onto the surface, 6.3 Å from its site, and has 6 F as neighbours. An O and an F have also traded sites 8 Å from that atom, which gives 0.2 eV of that gain. With 1 NH₂, 1 of the surface's own O has changed site. That state's energy includes this, on which the methods can differ much. With 1 NH₂, the Hf atom has moved 6.5 Å from its place in the rebuilt surface. With 2 NH₂, 1 of the surface's own O has changed site. That state's energy includes this, on which the methods can differ much. With 2 NH₂, the Hf atom has moved 6.4 Å from its place in the rebuilt surface. The whole face can rebuild to a lower form. Its own record lists a doubt.", "r²SCAN+rVV10": 0.7, "HSE06-D3(BJ)": 0.47, "rev-vdW-DF2": 0.56, "ωB97M-V": 0.66}, {"member": "fluorinated monoclinic ZrO₂(-111), with 18.0 F per nm²", "note": "[Zr with 1 NH₂] + NH₃ → [Zr with 2 NH₂] + HF. It starts from a rebuilt surface, 0.85 eV below the prepared one in r²SCAN+rVV10, in which the Zr atom has already come out onto the surface, 6.4 Å from its site, and has 6 F as neighbours. An O and an F have also traded sites 8 Å from that atom, which gives 0.2 eV of that gain. With 1 NH₂, 1 of the surface's own O has changed site. That state's energy includes this, on which the methods can differ much. With 1 NH₂, the Zr atom has moved 6.6 Å from its place in the rebuilt surface. With 2 NH₂, 1 of the surface's own O has changed site. That state's energy includes this, on which the methods can differ much. With 2 NH₂, the Zr atom has moved 6.4 Å from its place in the rebuilt surface. The whole face can rebuild to a lower form. Its own record lists a doubt.", "r²SCAN+rVV10": 0.76, "HSE06-D3(BJ)": 0.56, "rev-vdW-DF2": 0.65, "RPBE": 0.61, "ωB97M-V": 0.75}, {"member": "fluorinated rutile SnO₂(110), with 9.3 F per nm²", "note": "[Sn with 1 NH₂] + NH₃ → [Sn with 2 NH₂] + HF. With 2 NH₂, 1 of the surface's own O has changed site. That state's energy includes this, on which the methods can differ much. By a learned potential, the surface with 2 NH₂ on its Sn atom and 2 F fewer is metastable by about 2.6 eV. Its own record lists a doubt.", "r²SCAN+rVV10": 1.95, "HSE06-D3(BJ)": 1.85, "rev-vdW-DF2": 1.56, "RPBE": 1.42}, {"member": "fluorinated wurtzite ZnO(10-10), with 11.9 F per nm²", "note": "[Zn with 1 NH₂] + NH₃ → [Zn with 2 NH₂] + HF. With 2 NH₂, 1 of the surface's own O has changed site. That state's energy includes this, on which the methods can differ much. The whole face can rebuild to a lower form.", "r²SCAN+rVV10": 0.05, "HSE06-D3(BJ)": -0.14, "rev-vdW-DF2": -0.13, "RPBE": -0.14, "ωB97M-V": -0.06}, {"member": "fluorinated α-Al₂O₃(0001), with 10.2 F per nm²", "note": "[Al with 1 NH₂] + NH₃ → [Al with 2 NH₂] + HF. It starts from a rebuilt surface, 0.97 eV below the prepared one in r²SCAN+rVV10, in which the Al atom has moved 5.5 Å and has 3 F and 3 O as neighbours. Its own record lists a doubt.", "r²SCAN+rVV10": 0.36, "HSE06-D3(BJ)": 0.21, "rev-vdW-DF2": 0.3, "RPBE": 0.41, "ωB97M-V": 0.3}, {"member": "fluorinated α-Al₂O₃(0001), with 15.3 F per nm²", "note": "[Al with 1 NH₂] + NH₃ → [Al with 2 NH₂] + HF. Its own record lists a doubt.", "r²SCAN+rVV10": 0.97, "HSE06-D3(BJ)": 0.79, "rev-vdW-DF2": 0.88, "RPBE": 1.09, "ωB97M-V": 0.88}, {"member": "fluorinated β-Ga₂O₃(010), with 11.6 F per nm²", "note": "[Ga with 1 NH₂] + NH₃ → [Ga with 2 NH₂] + HF. The whole face can rebuild to a lower form.", "r²SCAN+rVV10": -0.06, "HSE06-D3(BJ)": -0.19, "rev-vdW-DF2": -0.14, "RPBE": 0.02, "ωB97M-V": -0.1}, {"member": "α-AlF₃(01-12) at its fivefold site", "note": "[Al with 1 NH₂] + NH₃ → [Al with 2 NH₂] + HF.", "r²SCAN+rVV10": 0.99, "HSE06-D3(BJ)": 0.95, "rev-vdW-DF2": 0.91, "RPBE": 1.13, "ωB97M-V": 0.92}, {"member": "α-AlF₃(01-12) at its sixfold site", "note": "[Al with 1 NH₂] + NH₃ → [Al with 2 NH₂] + HF. With 2 NH₂, 1 of the surface's own F has gone to a new site, and that state's energy includes this, on which the methods can differ much.", "r²SCAN+rVV10": 0.57, "HSE06-D3(BJ)": 0.47, "rev-vdW-DF2": 0.5, "RPBE": 0.68, "ωB97M-V": 0.52}, {"member": "α-AlF₃(01-12) with one added AlF₃ unit", "note": "[Al with 1 NH₂] + NH₃ → [Al with 2 NH₂] + HF. With 1 NH₂, the Al atom has moved 3.4 Å from its site. With 2 NH₂, the Al atom has moved 3.4 Å from its site.", "r²SCAN+rVV10": 0.55, "HSE06-D3(BJ)": 0.42, "rev-vdW-DF2": 0.48, "RPBE": 0.59, "ωB97M-V": 0.49}, {"member": "β-ZrF₄(100)", "note": "[Zr with 1 NH₂] + NH₃ → [Zr with 2 NH₂] + HF. By a learned potential, the surface with 2 NH₂ on its Zr atom and 2 F fewer is metastable by about 0.9 eV.", "r²SCAN+rVV10": 0.95, "HSE06-D3(BJ)": 0.82, "rev-vdW-DF2": 0.9, "RPBE": 1.02, "ωB97M-V": 0.91}, {"member": "β-ZrF₄(100) with one added ZrF₄ unit", "note": "[Zr with 1 NH₂] + NH₃ → [Zr with 2 NH₂] + HF. It starts from a rebuilt surface, 0.06 eV below the prepared one in r²SCAN+rVV10, in which the Zr atom has 6 F as neighbours. HSE06-D3(BJ), rev-vdW-DF2 and above all RPBE put the prepared surface below the rebuilt one, which shifts their values wherever only one side is rebuilt. By a learned potential, the surface with 2 NH₂ on its Zr atom and 2 F fewer is metastable by about 1.3 eV.", "r²SCAN+rVV10": 0.85, "HSE06-D3(BJ)": 0.73, "rev-vdW-DF2": 0.8, "RPBE": 0.91, "ωB97M-V": 0.81}]}, {"quantity": "the energy for the atom to leave with its ligands, in eV", "methods_and_checks": ["A model of a step in thermal atomic layer etching. Materials and reagents are varied systematically, so this pair needn't be a known or workable etch. Each value is the energy of its equation's right side less the left, so a large positive one is a very unfavourable step. What isn't in square brackets is a gas. Each gas is the one written molecule, though some would condense or form dimers, as those of Al and Ga do strongly. Plane-wave PAW DFT, with no zero-point terms. Learned potentials proposed the structures, r²SCAN+rVV10 converged them, and any other method is a single point on those. RPBE has no dispersion term, so can put a state that dispersion binds, as it does a large adsorbed molecule, far too high. This sort missed our check against the temperatures at which chlorosilanes and TiCl₄ begin to etch fluoride powders, which tests only an order. Over 17 cases, the energy of an atom's whole removal from one flat face in r²SCAN+rVV10 put 28 of 38 like pairs (74%) in the measured order, where the mark was 75% and chance gives 50%. Those cases rest on seven slabs, and no other ligand or sort of surface was tested. With two or more ligands on the atom, one search alone can miss a far lower form. "], "members": [{"member": "GaF₃(01-12) at its fivefold site", "note": "[Ga with 2 NH₂] → [vacancy] + GaF(NH₂)₂. With 2 NH₂, 1 of the surface's own F has gone to a new site, and that state's energy includes this, on which the methods can differ much. By a learned potential, the surface with 2 NH₂ on its Ga atom and 2 F fewer is metastable by about 0.3 eV. In r²SCAN+rVV10 the vacancy can heal by 1.1 eV.", "r²SCAN+rVV10": 5.68, "HSE06-D3(BJ)": 5.25, "rev-vdW-DF2": 4.83, "RPBE": 3.04, "ωB97M-V": 5.49}, {"member": "HfF₄(100)", "note": "[Hf with 2 NH₂] → [vacancy] + HfF₂(NH₂)₂.", "r²SCAN+rVV10": 4.46, "HSE06-D3(BJ)": 4.12, "rev-vdW-DF2": 3.53, "RPBE": 1.45, "ωB97M-V": 4.51}, {"member": "LaF₃(0001)", "note": "[La with 2 NH₂] → [vacancy] + LaF(NH₂)₂.", "r²SCAN+rVV10": 6.25, "HSE06-D3(BJ)": 5.89, "rev-vdW-DF2": 5.3, "RPBE": 2.77, "ωB97M-V": 6.41}, {"member": "MgF₂(110)", "note": "[Mg with 2 NH₂] → [vacancy] + Mg(NH₂)₂. By a learned potential, the surface with 2 NH₂ on its Mg atom and 2 F fewer is metastable by about 0.3 eV. In r²SCAN+rVV10 the vacancy can heal by 1.0 eV.", "r²SCAN+rVV10": 5.22, "HSE06-D3(BJ)": 5.02, "rev-vdW-DF2": 4.48, "RPBE": 3.13, "ωB97M-V": 5.0}, {"member": "ScF₃(100) at its fivefold site", "note": "[Sc with 2 NH₂] → [vacancy] + ScF(NH₂)₂. In r²SCAN+rVV10 the vacancy can heal by 0.5 eV. Its own record lists a doubt.", "r²SCAN+rVV10": 5.46, "HSE06-D3(BJ)": 5.89, "rev-vdW-DF2": 5.14, "RPBE": 4.64, "ωB97M-V": 5.55}, {"member": "SnF₄(001)", "note": "[Sn with 2 NH₂] → [vacancy] + SnF₂(NH₂)₂.", "r²SCAN+rVV10": 5.15, "HSE06-D3(BJ)": 4.78, "rev-vdW-DF2": 4.2, "RPBE": 2.33, "ωB97M-V": 4.86}, {"member": "SrF₂(111)", "note": "[Sr with 2 NH₂] → [vacancy] + Sr(NH₂)₂.", "r²SCAN+rVV10": 6.12, "HSE06-D3(BJ)": 6.07, "rev-vdW-DF2": 5.58, "RPBE": 4.27, "ωB97M-V": 6.23}, {"member": "fluorinated bixbyite In₂O₃(111), with 3.4 F per nm²", "note": "[In with 2 NH₂] → [vacancy] + InF(NH₂)₂.", "r²SCAN+rVV10": 6.07, "HSE06-D3(BJ)": 5.78, "rev-vdW-DF2": 5.07, "RPBE": 3.28, "ωB97M-V": 6.13}, {"member": "fluorinated monoclinic HfO₂(-111), with 18.3 F per nm²", "note": "[Hf with 2 NH₂] → [vacancy] + HfF₂(NH₂)₂. It starts from a rebuilt surface, 1.19 eV below the prepared one in r²SCAN+rVV10, in which the Hf atom has already come out onto the surface, 6.3 Å from its site, and has 6 F as neighbours. An O and an F have also traded sites 8 Å from that atom, which gives 0.2 eV of that gain. With 2 NH₂, 1 of the surface's own O has changed site. That state's energy includes this, on which the methods can differ much. With 2 NH₂, the Hf atom has moved 6.4 Å from its place in the rebuilt surface. The whole face can rebuild to a lower form. Its own record lists a doubt.", "r²SCAN+rVV10": 3.81, "HSE06-D3(BJ)": 3.62, "rev-vdW-DF2": 3.02, "RPBE": 0.92, "ωB97M-V": 3.9}, {"member": "fluorinated monoclinic ZrO₂(-111), with 18.0 F per nm²", "note": "[Zr with 2 NH₂] → [vacancy] + ZrF₂(NH₂)₂. It starts from a rebuilt surface, 0.85 eV below the prepared one in r²SCAN+rVV10, in which the Zr atom has already come out onto the surface, 6.4 Å from its site, and has 6 F as neighbours. An O and an F have also traded sites 8 Å from that atom, which gives 0.2 eV of that gain. With 2 NH₂, 1 of the surface's own O has changed site. That state's energy includes this, on which the methods can differ much. With 2 NH₂, the Zr atom has moved 6.4 Å from its place in the rebuilt surface. The whole face can rebuild to a lower form. Its own record lists a doubt.", "r²SCAN+rVV10": 3.71, "HSE06-D3(BJ)": 3.6, "rev-vdW-DF2": 3.0, "RPBE": 0.79, "ωB97M-V": 3.81}, {"member": "fluorinated rutile SnO₂(110), with 9.3 F per nm²", "note": "[Sn with 2 NH₂] → [vacancy] + SnF₂(NH₂)₂. With 2 NH₂, 1 of the surface's own O has changed site. That state's energy includes this, on which the methods can differ much. By a learned potential, the surface with 2 NH₂ on its Sn atom and 2 F fewer is metastable by about 2.6 eV. Its own record lists a doubt.", "r²SCAN+rVV10": 4.45, "HSE06-D3(BJ)": 4.26, "rev-vdW-DF2": 3.59, "RPBE": 1.63, "ωB97M-V": 4.41}, {"member": "fluorinated wurtzite ZnO(10-10), with 11.9 F per nm²", "note": "[Zn with 2 NH₂] → [vacancy] + Zn(NH₂)₂. With 2 NH₂, 1 of the surface's own O has changed site. That state's energy includes this, on which the methods can differ much. Around the vacancy, 1 of the surface's own O has changed site. That state's energy includes this, on which the methods can differ much. The whole face can rebuild to a lower form.", "r²SCAN+rVV10": 3.8, "HSE06-D3(BJ)": 3.81, "rev-vdW-DF2": 3.47, "RPBE": 2.61, "ωB97M-V": 3.81}, {"member": "fluorinated α-Al₂O₃(0001), with 10.2 F per nm²", "note": "[Al with 2 NH₂] → [vacancy] + AlF(NH₂)₂. It starts from a rebuilt surface, 0.97 eV below the prepared one in r²SCAN+rVV10, in which the Al atom has moved 5.5 Å and has 3 F and 3 O as neighbours. Its own record lists a doubt.", "r²SCAN+rVV10": 5.9, "HSE06-D3(BJ)": 5.9, "rev-vdW-DF2": 5.38, "RPBE": 4.19, "ωB97M-V": 5.77}, {"member": "fluorinated α-Al₂O₃(0001), with 15.3 F per nm²", "note": "[Al with 2 NH₂] → [vacancy] + AlF(NH₂)₂. Its own record lists a doubt.", "r²SCAN+rVV10": 4.97, "HSE06-D3(BJ)": 4.94, "rev-vdW-DF2": 4.23, "RPBE": 2.3, "ωB97M-V": 4.89}, {"member": "fluorinated β-Ga₂O₃(010), with 11.6 F per nm²", "note": "[Ga with 2 NH₂] → [vacancy] + GaF(NH₂)₂. In r²SCAN+rVV10 the vacancy can heal by 1.2 eV. The whole face can rebuild to a lower form.", "r²SCAN+rVV10": 6.22, "HSE06-D3(BJ)": 5.75, "rev-vdW-DF2": 5.33, "RPBE": 3.38, "ωB97M-V": 6.15}, {"member": "α-AlF₃(01-12) at its fivefold site", "note": "[Al with 2 NH₂] → [vacancy] + AlF(NH₂)₂. In r²SCAN+rVV10 the vacancy can heal by 0.7 eV.", "r²SCAN+rVV10": 6.1, "HSE06-D3(BJ)": 5.67, "rev-vdW-DF2": 5.26, "RPBE": 3.38, "ωB97M-V": 5.91}, {"member": "α-AlF₃(01-12) at its sixfold site", "note": "[Al with 2 NH₂] → [vacancy] + AlF(NH₂)₂. With 2 NH₂, 1 of the surface's own F has gone to a new site, and that state's energy includes this, on which the methods can differ much. In r²SCAN+rVV10 the vacancy can heal by 0.8 eV.", "r²SCAN+rVV10": 6.58, "HSE06-D3(BJ)": 6.21, "rev-vdW-DF2": 5.72, "RPBE": 3.91, "ωB97M-V": 6.37}, {"member": "α-AlF₃(01-12) with one added AlF₃ unit", "note": "[Al with 2 NH₂] → [vacancy] + AlF(NH₂)₂. With 2 NH₂, the Al atom has moved 3.4 Å from its site.", "r²SCAN+rVV10": 4.68, "HSE06-D3(BJ)": 4.45, "rev-vdW-DF2": 4.12, "RPBE": 2.83, "ωB97M-V": 4.53}, {"member": "β-ZrF₄(100)", "note": "[Zr with 2 NH₂] → [vacancy] + ZrF₂(NH₂)₂. By a learned potential, the surface with 2 NH₂ on its Zr atom and 2 F fewer is metastable by about 0.9 eV.", "r²SCAN+rVV10": 4.17, "HSE06-D3(BJ)": 3.89, "rev-vdW-DF2": 3.29, "RPBE": 1.18, "ωB97M-V": 4.21}, {"member": "β-ZrF₄(100) with one added ZrF₄ unit", "note": "[Zr with 2 NH₂] → [vacancy] + ZrF₂(NH₂)₂. It starts from a rebuilt surface, 0.06 eV below the prepared one in r²SCAN+rVV10, in which the Zr atom has 6 F as neighbours. HSE06-D3(BJ), rev-vdW-DF2 and above all RPBE put the prepared surface below the rebuilt one, which shifts their values wherever only one side is rebuilt. By a learned potential, the surface with 2 NH₂ on its Zr atom and 2 F fewer is metastable by about 1.3 eV.", "r²SCAN+rVV10": 3.13, "HSE06-D3(BJ)": 2.83, "rev-vdW-DF2": 2.45, "RPBE": 0.72, "ωB97M-V": 3.14}], "agreement": {"margin": 0.03, "all methods but RPBE": {"on_each_member's_sign": {"agree": 20, "disagree": 0}, "on_each_pair's_order": {"agree": 166, "disagree": 16, "too_close_to_tell": 8}}, "all methods": {"on_each_member's_sign": {"agree": 20, "disagree": 0}, "on_each_pair's_order": {"agree": 149, "disagree": 35, "too_close_to_tell": 6}}, "HSE06-D3(BJ) against r²SCAN+rVV10": {"on_each_member's_sign": {"agree": 20, "disagree": 0}, "on_each_pair's_order": {"agree": 170, "disagree": 10, "too_close_to_tell": 10}, "mean_difference": -0.21, "mean_absolute_difference_as_percent_of_the_mean_size": 5.0, "mean_absolute_difference_in_changes_between_members_as_percent_of_their_mean_size": 19.0}, "rev-vdW-DF2 against r²SCAN+rVV10": {"on_each_member's_sign": {"agree": 20, "disagree": 0}, "on_each_pair's_order": {"agree": 174, "disagree": 9, "too_close_to_tell": 7}, "mean_difference": -0.747, "mean_absolute_difference_as_percent_of_the_mean_size": 14.7, "mean_absolute_difference_in_changes_between_members_as_percent_of_their_mean_size": 18.7}, "ωB97M-V against r²SCAN+rVV10": {"on_each_member's_sign": {"agree": 20, "disagree": 0}, "on_each_pair's_order": {"agree": 178, "disagree": 3, "too_close_to_tell": 9}, "mean_difference": -0.0425, "mean_absolute_difference_as_percent_of_the_mean_size": 2.2, "mean_absolute_difference_in_changes_between_members_as_percent_of_their_mean_size": 13.0}, "RPBE against r²SCAN+rVV10": {"on_each_member's_sign": {"agree": 20, "disagree": 0}, "on_each_pair's_order": {"agree": 154, "disagree": 29, "too_close_to_tell": 7}, "mean_difference": -2.46, "mean_absolute_difference_as_percent_of_the_mean_size": 48.2, "mean_absolute_difference_in_changes_between_members_as_percent_of_their_mean_size": 60.2}}}, {"quantity": "the energy of the whole removal from this site, in eV", "methods_and_checks": ["A model of a step in thermal atomic layer etching. Materials and reagents are varied systematically, so this pair needn't be a known or workable etch. Each value is the energy of its equation's right side less the left, so a large positive one is a very unfavourable step. What isn't in square brackets is a gas. Each gas is the one written molecule, though some would condense or form dimers, as those of Al and Ga do strongly. Plane-wave PAW DFT, with no zero-point terms. Learned potentials proposed the structures, r²SCAN+rVV10 converged them, and any other method is a single point on those. RPBE has no dispersion term, so can put a state that dispersion binds, as it does a large adsorbed molecule, far too high. This sort missed our check against the temperatures at which chlorosilanes and TiCl₄ begin to etch fluoride powders, which tests only an order. Over 17 cases, the energy of an atom's whole removal from one flat face in r²SCAN+rVV10 put 28 of 38 like pairs (74%) in the measured order, where the mark was 75% and chance gives 50%. Those cases rest on seven slabs, and no other ligand or sort of surface was tested. With two or more ligands on the atom, one search alone can miss a far lower form. "], "members": [{"member": "GaF₃(01-12) at its fivefold site", "note": "[surface] + 2 NH₃ → [vacancy] + GaF(NH₂)₂ + 2 HF. In r²SCAN+rVV10 the vacancy can heal by 1.1 eV.", "r²SCAN+rVV10": 5.51, "HSE06-D3(BJ)": 4.86, "rev-vdW-DF2": 4.42, "RPBE": 3.08, "ωB97M-V": 5.2}, {"member": "HfF₄(100)", "note": "[surface] + 2 NH₃ → [vacancy] + HfF₂(NH₂)₂ + 2 HF.", "r²SCAN+rVV10": 6.06, "HSE06-D3(BJ)": 5.48, "rev-vdW-DF2": 5.02, "RPBE": 3.21, "ωB97M-V": 6.0}, {"member": "LaF₃(0001)", "note": "[surface] + 2 NH₃ → [vacancy] + LaF(NH₂)₂ + 2 HF.", "r²SCAN+rVV10": 9.47, "HSE06-D3(BJ)": 8.87, "rev-vdW-DF2": 8.41, "RPBE": 6.15, "ωB97M-V": 9.58}, {"member": "MgF₂(110)", "note": "[surface] + 2 NH₃ → [vacancy] + Mg(NH₂)₂ + 2 HF. In r²SCAN+rVV10 the vacancy can heal by 1.0 eV.", "r²SCAN+rVV10": 8.88, "HSE06-D3(BJ)": 8.51, "rev-vdW-DF2": 8.04, "RPBE": 7.0, "ωB97M-V": 8.54}, {"member": "ScF₃(100) at its fivefold site", "note": "[surface] + 2 NH₃ → [vacancy] + ScF(NH₂)₂ + 2 HF. In r²SCAN+rVV10 the vacancy can heal by 0.5 eV. Its own record lists a doubt.", "r²SCAN+rVV10": 7.73, "HSE06-D3(BJ)": 8.08, "rev-vdW-DF2": 7.38, "RPBE": 7.21, "ωB97M-V": 7.69}, {"member": "SnF₄(001)", "note": "[surface] + 2 NH₃ → [vacancy] + SnF₂(NH₂)₂ + 2 HF.", "r²SCAN+rVV10": 5.37, "HSE06-D3(BJ)": 4.65, "rev-vdW-DF2": 3.97, "RPBE": 2.27, "ωB97M-V": 4.97}, {"member": "SrF₂(111)", "note": "[surface] + 2 NH₃ → [vacancy] + Sr(NH₂)₂ + 2 HF.", "r²SCAN+rVV10": 10.18, "HSE06-D3(BJ)": 9.92, "rev-vdW-DF2": 9.53, "RPBE": 8.37, "ωB97M-V": 10.19}, {"member": "fluorinated bixbyite In₂O₃(111), with 3.4 F per nm²", "note": "[surface] + 2 NH₃ → [vacancy] + InF(NH₂)₂ + 2 HF.", "r²SCAN+rVV10": 7.52, "HSE06-D3(BJ)": 6.88, "rev-vdW-DF2": 6.3, "RPBE": 4.77, "ωB97M-V": 7.46}, {"member": "fluorinated monoclinic HfO₂(-111), with 18.3 F per nm²", "note": "[surface] + 2 NH₃ → [vacancy] + HfF₂(NH₂)₂ + 2 HF. It starts from a rebuilt surface, 1.19 eV below the prepared one in r²SCAN+rVV10, in which the Hf atom has already come out onto the surface, 6.3 Å from its site, and has 6 F as neighbours. An O and an F have also traded sites 8 Å from that atom, which gives 0.2 eV of that gain. The whole face can rebuild to a lower form. Its own record lists a doubt.", "r²SCAN+rVV10": 5.19, "HSE06-D3(BJ)": 4.84, "rev-vdW-DF2": 4.52, "RPBE": 3.43, "ωB97M-V": 5.18}, {"member": "fluorinated monoclinic ZrO₂(-111), with 18.0 F per nm²", "note": "[surface] + 2 NH₃ → [vacancy] + ZrF₂(NH₂)₂ + 2 HF. It starts from a rebuilt surface, 0.85 eV below the prepared one in r²SCAN+rVV10, in which the Zr atom has already come out onto the surface, 6.4 Å from its site, and has 6 F as neighbours. An O and an F have also traded sites 8 Å from that atom, which gives 0.2 eV of that gain. The whole face can rebuild to a lower form. Its own record lists a doubt.", "r²SCAN+rVV10": 5.21, "HSE06-D3(BJ)": 4.85, "rev-vdW-DF2": 4.56, "RPBE": 3.43, "ωB97M-V": 5.17}, {"member": "fluorinated rutile SnO₂(110), with 9.3 F per nm²", "note": "[surface] + 2 NH₃ → [vacancy] + SnF₂(NH₂)₂ + 2 HF. Its own record lists a doubt.", "r²SCAN+rVV10": 6.76, "HSE06-D3(BJ)": 6.35, "rev-vdW-DF2": 5.38, "RPBE": 3.47, "ωB97M-V": 6.66}, {"member": "fluorinated wurtzite ZnO(10-10), with 11.9 F per nm²", "note": "[surface] + 2 NH₃ → [vacancy] + Zn(NH₂)₂ + 2 HF. Around the vacancy, 1 of the surface's own O has changed site. That state's energy includes this, on which the methods can differ much. The whole face can rebuild to a lower form.", "r²SCAN+rVV10": 3.84, "HSE06-D3(BJ)": 3.59, "rev-vdW-DF2": 3.22, "RPBE": 2.5, "ωB97M-V": 3.73}, {"member": "fluorinated α-Al₂O₃(0001), with 10.2 F per nm²", "note": "[surface] + 2 NH₃ → [vacancy] + AlF(NH₂)₂ + 2 HF. It starts from a rebuilt surface, 0.97 eV below the prepared one in r²SCAN+rVV10, in which the Al atom has moved 5.5 Å and has 3 F and 3 O as neighbours. Its own record lists a doubt.", "r²SCAN+rVV10": 6.35, "HSE06-D3(BJ)": 6.05, "rev-vdW-DF2": 5.71, "RPBE": 4.72, "ωB97M-V": 6.11}, {"member": "fluorinated α-Al₂O₃(0001), with 15.3 F per nm²", "note": "[surface] + 2 NH₃ → [vacancy] + AlF(NH₂)₂ + 2 HF. Its own record lists a doubt.", "r²SCAN+rVV10": 6.75, "HSE06-D3(BJ)": 6.36, "rev-vdW-DF2": 5.83, "RPBE": 4.31, "ωB97M-V": 6.48}, {"member": "fluorinated β-Ga₂O₃(010), with 11.6 F per nm²", "note": "[surface] + 2 NH₃ → [vacancy] + GaF(NH₂)₂ + 2 HF. In r²SCAN+rVV10 the vacancy can heal by 1.2 eV. The whole face can rebuild to a lower form.", "r²SCAN+rVV10": 5.72, "HSE06-D3(BJ)": 4.98, "rev-vdW-DF2": 4.66, "RPBE": 3.01, "ωB97M-V": 5.56}, {"member": "α-AlF₃(01-12) at its fivefold site", "note": "[surface] + 2 NH₃ → [vacancy] + AlF(NH₂)₂ + 2 HF. In r²SCAN+rVV10 the vacancy can heal by 0.7 eV.", "r²SCAN+rVV10": 7.59, "HSE06-D3(BJ)": 6.99, "rev-vdW-DF2": 6.58, "RPBE": 5.1, "ωB97M-V": 7.27}, {"member": "α-AlF₃(01-12) at its sixfold site", "note": "[surface] + 2 NH₃ → [vacancy] + AlF(NH₂)₂ + 2 HF. In r²SCAN+rVV10 the vacancy can heal by 0.8 eV.", "r²SCAN+rVV10": 7.65, "HSE06-D3(BJ)": 7.06, "rev-vdW-DF2": 6.64, "RPBE": 5.18, "ωB97M-V": 7.33}, {"member": "α-AlF₃(01-12) with one added AlF₃ unit", "note": "[surface] + 2 NH₃ → [vacancy] + AlF(NH₂)₂ + 2 HF.", "r²SCAN+rVV10": 5.4, "HSE06-D3(BJ)": 4.95, "rev-vdW-DF2": 4.68, "RPBE": 3.68, "ωB97M-V": 5.13}, {"member": "β-ZrF₄(100)", "note": "[surface] + 2 NH₃ → [vacancy] + ZrF₂(NH₂)₂ + 2 HF.", "r²SCAN+rVV10": 6.0, "HSE06-D3(BJ)": 5.49, "rev-vdW-DF2": 5.03, "RPBE": 3.19, "ωB97M-V": 5.96}, {"member": "β-ZrF₄(100) with one added ZrF₄ unit", "note": "[surface] + 2 NH₃ → [vacancy] + ZrF₂(NH₂)₂ + 2 HF. It starts from a rebuilt surface, 0.06 eV below the prepared one in r²SCAN+rVV10, in which the Zr atom has 6 F as neighbours. HSE06-D3(BJ), rev-vdW-DF2 and above all RPBE put the prepared surface below the rebuilt one, which shifts their values wherever only one side is rebuilt.", "r²SCAN+rVV10": 4.65, "HSE06-D3(BJ)": 3.93, "rev-vdW-DF2": 3.68, "ωB97M-V": 4.59}]}, {"quantity": "the energy of the whole removal from the bulk crystal, in eV", "methods_and_checks": ["A model of a step in thermal atomic layer etching. Materials and reagents are varied systematically, so this pair needn't be a known or workable etch. Each value is the energy of its equation's right side less the left, so a large positive one is a very unfavourable step. What isn't in square brackets is a gas. Each gas is the one written molecule, though some would condense or form dimers, as those of Al and Ga do strongly. Plane-wave PAW DFT, with no zero-point terms. Learned potentials proposed the structures, r²SCAN+rVV10 converged them, and any other method is a single point on those. RPBE has no dispersion term, so can put a state that dispersion binds, as it does a large adsorbed molecule, far too high. This sort missed our check against the temperatures at which chlorosilanes and TiCl₄ begin to etch fluoride powders, which tests only an order. Over 17 cases, the energy of an atom's whole removal from one flat face in r²SCAN+rVV10 put 28 of 38 like pairs (74%) in the measured order, where the mark was 75% and chance gives 50%. Those cases rest on seven slabs, and no other ligand or sort of surface was tested. With two or more ligands on the atom, one search alone can miss a far lower form. "], "members": [{"member": "GaF₃(01-12) at its fivefold site", "note": "[Ga's share of the crystal] + 2 NH₃ → GaF(NH₂)₂ + 2 HF. It doesn't depend on the face.", "r²SCAN+rVV10": 3.68, "HSE06-D3(BJ)": 3.16, "rev-vdW-DF2": 2.9, "RPBE": 1.94, "ωB97M-V": 3.41}, {"member": "HfF₄(100)", "note": "[Hf's share of the crystal] + 2 NH₃ → HfF₂(NH₂)₂ + 2 HF. It doesn't depend on the face.", "r²SCAN+rVV10": 5.14, "HSE06-D3(BJ)": 4.64, "rev-vdW-DF2": 4.3, "RPBE": 2.89, "ωB97M-V": 5.08}, {"member": "LaF₃(0001)", "note": "[La's share of the crystal] + 2 NH₃ → LaF(NH₂)₂ + 2 HF. It doesn't depend on the face.", "r²SCAN+rVV10": 7.73, "HSE06-D3(BJ)": 7.4, "rev-vdW-DF2": 7.02, "RPBE": 5.49, "ωB97M-V": 7.81}, {"member": "MgF₂(110)", "note": "[Mg's share of the crystal] + 2 NH₃ → Mg(NH₂)₂ + 2 HF. It doesn't depend on the face.", "r²SCAN+rVV10": 7.05, "HSE06-D3(BJ)": 6.79, "rev-vdW-DF2": 6.43, "RPBE": 5.67, "ωB97M-V": 6.76}, {"member": "ScF₃(100) at its fivefold site", "note": "[Sc's share of the crystal] + 2 NH₃ → ScF(NH₂)₂ + 2 HF. It doesn't depend on the face. Its own record lists a doubt.", "r²SCAN+rVV10": 6.45, "HSE06-D3(BJ)": 6.25, "rev-vdW-DF2": 5.87, "RPBE": 5.12, "ωB97M-V": 6.39}, {"member": "SnF₄(001)", "note": "[Sn's share of the crystal] + 2 NH₃ → SnF₂(NH₂)₂ + 2 HF. It doesn't depend on the face.", "r²SCAN+rVV10": 2.93, "HSE06-D3(BJ)": 2.35, "rev-vdW-DF2": 2.16, "RPBE": 1.09, "ωB97M-V": 2.63}, {"member": "SrF₂(111)", "note": "[Sr's share of the crystal] + 2 NH₃ → Sr(NH₂)₂ + 2 HF. It doesn't depend on the face.", "r²SCAN+rVV10": 8.02, "HSE06-D3(BJ)": 7.85, "rev-vdW-DF2": 7.51, "RPBE": 6.61, "ωB97M-V": 7.95}, {"member": "α-AlF₃(01-12) at its fivefold site", "note": "[Al's share of the crystal] + 2 NH₃ → AlF(NH₂)₂ + 2 HF. It doesn't depend on the face.", "r²SCAN+rVV10": 5.32, "HSE06-D3(BJ)": 4.9, "rev-vdW-DF2": 4.66, "RPBE": 3.68, "ωB97M-V": 5.07}, {"member": "α-AlF₃(01-12) at its sixfold site", "note": "[Al's share of the crystal] + 2 NH₃ → AlF(NH₂)₂ + 2 HF. It doesn't depend on the face.", "r²SCAN+rVV10": 5.32, "HSE06-D3(BJ)": 4.9, "rev-vdW-DF2": 4.66, "RPBE": 3.68, "ωB97M-V": 5.07}, {"member": "α-AlF₃(01-12) with one added AlF₃ unit", "note": "[Al's share of the crystal] + 2 NH₃ → AlF(NH₂)₂ + 2 HF. It doesn't depend on the face.", "r²SCAN+rVV10": 5.32, "HSE06-D3(BJ)": 4.9, "rev-vdW-DF2": 4.66, "RPBE": 3.68, "ωB97M-V": 5.07}, {"member": "β-ZrF₄(100)", "note": "[Zr's share of the crystal] + 2 NH₃ → ZrF₂(NH₂)₂ + 2 HF. It doesn't depend on the face.", "r²SCAN+rVV10": 5.15, "HSE06-D3(BJ)": 4.68, "rev-vdW-DF2": 4.36, "RPBE": 2.92, "ωB97M-V": 5.09}, {"member": "β-ZrF₄(100) with one added ZrF₄ unit", "note": "[Zr's share of the crystal] + 2 NH₃ → ZrF₂(NH₂)₂ + 2 HF. It doesn't depend on the face.", "r²SCAN+rVV10": 5.15, "HSE06-D3(BJ)": 4.68, "rev-vdW-DF2": 4.36, "RPBE": 2.92, "ωB97M-V": 5.09}], "agreement": {"margin": 0.03, "all methods but RPBE": {"on_each_member's_sign": {"agree": 12, "disagree": 0}, "on_each_pair's_order": {"agree": 51, "disagree": 0, "too_close_to_tell": 15}}, "all methods": {"on_each_member's_sign": {"agree": 12, "disagree": 0}, "on_each_pair's_order": {"agree": 50, "disagree": 1, "too_close_to_tell": 15}}, "HSE06-D3(BJ) against r²SCAN+rVV10": {"on_each_member's_sign": {"agree": 12, "disagree": 0}, "on_each_pair's_order": {"agree": 60, "disagree": 0, "too_close_to_tell": 6}, "mean_difference": -0.397, "mean_absolute_difference_as_percent_of_the_mean_size": 7.1, "mean_absolute_difference_in_changes_between_members_as_percent_of_their_mean_size": 8.8}, "rev-vdW-DF2 against r²SCAN+rVV10": {"on_each_member's_sign": {"agree": 12, "disagree": 0}, "on_each_pair's_order": {"agree": 60, "disagree": 0, "too_close_to_tell": 6}, "mean_difference": -0.698, "mean_absolute_difference_as_percent_of_the_mean_size": 12.4, "mean_absolute_difference_in_changes_between_members_as_percent_of_their_mean_size": 6.8}, "ωB97M-V against r²SCAN+rVV10": {"on_each_member's_sign": {"agree": 12, "disagree": 0}, "on_each_pair's_order": {"agree": 51, "disagree": 0, "too_close_to_tell": 15}, "mean_difference": -0.153, "mean_absolute_difference_as_percent_of_the_mean_size": 3.0, "mean_absolute_difference_in_changes_between_members_as_percent_of_their_mean_size": 8.3}, "RPBE against r²SCAN+rVV10": {"on_each_member's_sign": {"agree": 12, "disagree": 0}, "on_each_pair's_order": {"agree": 59, "disagree": 1, "too_close_to_tell": 6}, "mean_difference": -1.8, "mean_absolute_difference_as_percent_of_the_mean_size": 32.1, "mean_absolute_difference_in_changes_between_members_as_percent_of_their_mean_size": 24.2}}}]}